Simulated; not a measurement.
{"formula": "BaZnZr2N4", "space_group": "Cmcm", "property": "dielectric response", "method": {"name": "r²SCAN perturbation theory, at 0 K", "program": "dft", "known_error": "In our tests against measurements, in r²SCAN, electronic permittivities over 5, in transition metals' compounds, were typically 16% too high (12 crystals)."}, "notes": ["In our tests on crystals that have gaps under 1.5 eV and no Pb or Bi, the electronic permittivity was up to 40% off.", "The indices and the reflectance, at normal incidence, hold well below the gap and above the vibrations, and the polarisability is by Clausius and Mossotti's relation. A single permittivity is a mean over directions, and the single index and the reflectance follow from the mean electronic permittivity. The principal indices are listed lowest first, and the birefringence is their spread.", "Tensors have x along a and y in the plane of a and b, and a Born tensor is that of the atom at its site's listed position, with a row for each direction of the field. An element's sites are numbered in the structure's order.", "The listed frequencies are harmonic, at Γ and transverse, with each degenerate set given once, and a negative one is imaginary. Stability away from Γ wasn't calculated."], "caution": "Some of these results are doubtful; see the notes after them.", "structure": {"cell": {"a": 3.38, "b": 11.412, "c": 11.536}, "sites": [["Ba", "4c", 0, 0.0986, 0.25], ["Zn", "4c", 0, 0.83, 0.25], ["Zr", "8f", 0, 0.3644, 0.0499], ["N", "4a", 0, 0, 0], ["N", "4c", 0, 0.4189, 0.25], ["N", "8f", 0, 0.2556, 0.5994]], "relaxed_in": "r²SCAN", "starting_structure": "a calculated one from the Alexandria database"}, "values": {"static_permittivity": null, "electronic_permittivity": 8.56, "ionic_permittivity": null, "refractive_index": 2.93, "principal_refractive_indices": [2.825, 2.918, 3.03], "birefringence": 0.205, "reflectance_below_the_gap": 0.241, "electronic_polarisability_Å3_per_formula_unit": 19.0, "static_permittivity_tensor": null, "electronic_permittivity_tensor": [[9.18, 0, 0], [0, 8.52, 0], [0, 0, 7.98]], "born_charges_e": [{"site": "Ba", "mean": 2.75, "tensor": [[2.42, 0, 0], [0, 3.41, 0], [0, 0, 2.42]]}, {"site": "Zn", "mean": 1.47, "tensor": [[1.63, 0, 0], [0, 1.04, 0], [0, 0, 1.74]]}, {"site": "Zr", "mean": 5.55, "tensor": [[6.11, 0, 0], [0, 5.39, 0.54], [0, 0.79, 5.14]]}, {"site": "N1", "mean": -4.09, "tensor": [[-5.36, 0, 0], [0, -4.59, 1.08], [0, 0.54, -2.31]]}, {"site": "N2", "mean": -3.46, "tensor": [[-3.06, 0, 0], [0, -2.87, 0], [0, 0, -4.46]]}, {"site": "N3", "mean": -3.88, "tensor": [[-3.92, 0, 0], [0, -3.88, 0.54], [0, 0.91, -3.84]]}], "infrared_active_frequencies_cm-1": [-52, 58, 114, 117, 129, 130, 162, 185, 205, 256, 268, 276, 366, 378, 387, 486, 490, 539, 605, 661, 733], "permittivity_that_each_adds": null, "other_optical_frequencies_cm-1": [-38, 75, 92, 95, 99, 101, 135, 175, 184, 185, 228, 234, 296, 298, 373, 380, 414, 418, 418, 447, 497, 608, 689, 697], "highest_polar_longitudinal_frequency_cm-1": 752}, "ground_state": {"method": "r²SCAN", "program": "dft", "energy_above_hull_meV_per_atom": 0, "magnetic_order": "none"}, "notes_on_the_results": {"notes": ["The least direct gap is only 0.99 eV in r²SCAN, whose gaps are usually too narrow, so the electronic permittivity and the figures that grow with it may be too large. In our tests r²SCAN's ε∞ was 7% above measurement in GaAs, but 29% in Cu₂O, whose band edge has d states.", "The static permittivity is too unsure to count as a result. A vibration at Γ is imaginary, at 52i cm⁻¹, so in r²SCAN the crystal would distort, unless zero-point motion or heat holds it. The ions' response holds only at a minimum. Moving the atoms along the vibration at 52i cm⁻¹ would lower the space group to Ama2. From the electrons and the real vibrations alone, the static permittivity would be 45.7 along a, 56.4 along b and 136 along c, with a mean of 79.2. That leaves out a polar vibration that came out imaginary or at zero, so a real crystal's value may be far higher for a field along that vibration's dipole.", "The lowest optical vibration's kinetic energy is 49% N, 39% Zr and 12% Ba, and the highest one's 94% N.", "By site, the lowest vibration's kinetic energy is 42% N1, 39% Zr and 12% Ba.", "The structure's symmetry forbids piezoelectricity.", "The remaining notes are on the crystal's structure and ground state.", "At its size, the gap in r²SCAN is typically 20 to 40% too narrow, by our tests, and can be under half the real one."]}, "run_times": {"this_property": ["r²SCAN DFPT Γ-point phonons, permittivity and Born charges with their ground state (16 atoms, 96 k-points, further k-points of its own for the field's response): 1.7 min on 16 vCPUs (Intel Xeon)."]}}